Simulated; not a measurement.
{"formula": "PrFe4P12", "space_group": "Im-3", "property": "relaxed structure and ground state", "method": {"name": "rVV10", "program": "VASP 6.6.1", "in_general": "The crystal is relaxed with density functional theory in VASP, a plane-wave PAW code, using rVV10, a nonlocal van der Waals functional, with spin. DFT starts from a learned potential's guess (PET-MAD or PET-OMat) where that lies near the starting structure, and from the starting structure too where the guess goes far. A few collinear magnetic orders are tried wherever a moment survives, and the relaxation keeps the starting symmetry unless such an order lowers it. All this is at 0 K, for perfectly ordered crystals, without zero-point energy, spin–orbit coupling or a Hubbard U. VASP gives the energies, forces and stresses, and our own optimiser moves the atoms and the cell, with the stress corrected for the finite cutoff.", "caveats": ["Holding 4f in the core can leave false steps in formation energy against La and Lu, which keep it in the valence. We haven't measured them in rVV10. A frozen 4f shell overstates the lanthanides' contraction. In our r²SCAN tests against measured cells, insulators' volumes were typically 2% too large with Pr or Nd and 1 to 2% too small with Dy to Tm, against 0.5% too large with Y, La or Lu.", "Our PAW files hold the 4f electrons of Pr in the core, as those of a trivalent ion, so its 4f moments and levels are left out unless a method treats that shell by name."]}, "notes": ["Pr is calculated as trivalent, with its 4f electrons held in the core, so their moment and levels are left out.", "Holding 4f in the core can leave false steps in formation energy against La and Lu, which keep it in the valence. We haven't measured them in rVV10. A frozen 4f shell overstates the lanthanides' contraction. In our r²SCAN tests against measured cells, insulators' volumes were typically 2% too large with Pr or Nd and 1 to 2% too small with Dy to Tm, against 0.5% too large with Y, La or Lu."], "structure": {"cell": {"a": 7.909}, "sites": [["Pr", "2a", 0, 0, 0], ["Fe", "8c", 0.25, 0.25, 0.25], ["P", "24g", 0, 0.1504, 0.353]], "relaxed_in": "rVV10", "starting_structure": "a measured one from the Crystallography Open Database", "before_relaxation": {"space_group": "Im-3", "cell": {"a": 7.813}, "sites": [["Pr", "2a", 0, 0, 0], ["Fe", "8c", 0.25, 0.25, 0.25], ["P", "24g", 0, 0.1508, 0.3521]]}}, "values": {"volume_Å3_per_atom": 14.55, "density_g_per_cm3": 4.94, "formation_energy_eV_per_atom": -0.529, "band_gap_eV": 0.0, "magnetic_order_without_4f_moments": "none"}, "measured": ["Measured at an unlisted temperature: a = 7.813 Å (Journal of Alloys and Compounds 323, 516, 2001; COD 1526596). The relaxed volume is 3.7% larger. In the measured cell, the relaxed fractional coordinates put every atom within 0.01 Å of its measured place."], "notes_on_the_results": {"notes": ["Relaxed PrFe₄P₁₂: space group Im-3, 17 atoms in the primitive cell, 14.55 Å³ per atom, 4.94 g/cm³", "Neighbours: Pr has 12 P at 3.03 Å and 8 Fe at 3.42 Å [distorted PrP₁₂ icosahedron]. Fe has 6 P at 2.28 Å and 2 Pr at 3.42 Å [FeP₆ octahedron, angles 82 to 98°]. P has 2 Fe at 2.28 Å, 2 P at 2.33 and 2.38 Å and 1 Pr at 3.03 Å. The shortest Fe–Fe distance is 3.95 Å.", "Formation energy: −0.529 eV per atom, from double hcp Pr (space group P6_3/mmc), ferromagnetic bcc Fe (space group Im-3m) and black P (space group Cmce; measured enthalpies start from red P or else from white P, which lies higher).", "Magnetism: no moments. No lower state came from starting with parallel or opposed spins. Pr's 4f moment is left out, since its 4f electrons are held in the core.", "Band gap (rVV10): none, so it is a metal. The density of states at the Fermi level, averaged over about 0.1 eV, is 0.44 per eV per atom."]}, "run_times": {"this_calculation": ["VASP, rVV10 single point, 10 runs: from 59 s (17 atoms, 3×3×3 k-mesh, spin-polarised, light settings) to 5.6 min (34 atoms, 54 k-points, spin-polarised, light settings) on 32 vCPUs, summing to 27 min.", "The learned potential PET-OMat, finite-difference Hessian to precondition DFT's relaxation (17 atoms): 9 s on 4 vCPUs (AMD EPYC).", "VASP, rVV10 relaxation (17 atoms, 5×5×5 k-mesh, 3 steps): 2.4 min on 32 vCPUs (AMD EPYC).", "VASP, rVV10 single point with band energies (17 atoms, 6×6×6 k-mesh, bands at 35 k-points): 1.9 min on 32 vCPUs (AMD EPYC).", "Together these used 17 vCPU-hours."]}}